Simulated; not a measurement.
{"formula": "La3Ni4Zn2", "space_group": "C2/m", "property": "Bader charges", "method": {"name": "r²SCAN, with Bader's analysis of the density", "program": "our DFT code", "known_error": "In our tests on over 100 crystals, our DFT code's and VASP's mean charges of an element differed by 0.01 e in the median, and by about 0.3 e at most, in perchlorates, where our DFT code's match a calculation with all the electrons."}, "notes": ["Sites are numbered by element in the order of the structure's list, and are given only where an element's atoms differ by 0.05 e or more.", "A Bader charge is not an oxidation state: in a salt it's usually smaller, and in an alloy it also counts how the atoms share the space.", "Our own script averages the atoms' charges, and gives any maximum of the density on a bond between two like atoms of a non-metal or metalloid to those atoms.", "Electrons between the atoms, as in an electride, count as an atom's unless the density has a maximum there."], "values": {"mean_charges_e": {"La": 1.22, "Ni": -0.77, "Zn": -0.29}, "charges_of_unlike_sites_e": {"La1": 1.33, "La2": 1.17, "Ni1": -0.89, "Ni2": -0.66}, "mean_basin_volumes_Å3": {"La": 23.1, "Ni": 17.5, "Zn": 17.4}}, "structure": {"cell": {"a": 9.894, "b": 4.239, "c": 8.382, "beta": 98.22}, "sites": [["La", "2a", 0, 0, 0], ["La", "4i", 0.3756, 0, 0.6214], ["Ni", "4i", 0.0864, 0, 0.6402], ["Ni", "4i", 0.2582, 0, 0.9133], ["Zn", "4i", 0.3204, 0, 0.2119]], "relaxed_in": "r²SCAN", "starting_structure": "a calculated one from the Open Quantum Materials Database"}, "ground_state": {"method": "r²SCAN", "program": "our DFT code", "energy_above_hull_meV_per_atom": 0, "magnetic_order": "none"}, "run_times": {"this_property": ["Our DFT code, r²SCAN single point with Bader charges (9 atoms, 480 k-points): 15 s on 16 vCPUs (AMD EPYC)."]}}